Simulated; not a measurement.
{"formula": "Ba2BiInSe5", "space_group": "Cmc2_1", "property": "the gap and the moments in a hybrid functional", "method": {"name": "a hybrid functional, starting from the crystal as relaxed in r²SCAN+rVV10", "program": "dft", "settings": {"hybrid": "r2SCAN0"}, "run_in": "r²SCAN0", "as_run": ["The DFT code calculated the crystal as relaxed in r²SCAN+rVV10, with no atom moved, in r²SCAN0, which has 25% exact exchange at every range, with the rest of exchange and correlation from r²SCAN."], "in_general": "Bands and any moments are made self-consistent in the hybrid from the ground state's magnetic order, with atoms held and without spin–orbit coupling. The less a crystal screens, the more exact exchange it needs. In our tests against 125 nonmagnetic solids' measured gaps, HSE06 was mostly nearer where PBE0 gave under 5 eV, which averaged 0.5 too wide. PBE0 was nearer above. Beyond 6.5 eV both fell short. The DFT code gives the levels and the moments, and our own scripts find the band edges among them.", "caveats": ["Spin–orbit coupling, which is left out, may narrow this gap. In our tests on 266 insulators with bismuth, pooled over methods from PBE and r²SCAN to hybrids and G₀W₀, it took 0.45 eV off the gap in the median, and up to 1.7."]}, "notes": ["The DFT code calculated the crystal as relaxed in r²SCAN+rVV10, with no atom moved, in r²SCAN0, which has 25% exact exchange at every range, with the rest of exchange and correlation from r²SCAN."], "values": {"band_gap_by_r²SCAN0_in_eV": 2.62}, "structure": {"cell": {"a": 4.325, "b": 19.093, "c": 13.23}, "sites": [["Ba", "4a", 0, 0.1134, 0], ["Ba", "4a", 0, 0.129, 0.3735], ["Bi", "4a", 0, 0.2163, 0.6632], ["In", "4a", 0, 0.442, 0.2438], ["Se", "4a", 0, 0.045, 0.6322], ["Se", "4a", 0, 0.2847, 0.0177], ["Se", "4a", 0, 0.3125, 0.32], ["Se", "4a", 0, 0.3585, 0.6843], ["Se", "4a", 0, 0.4957, 0.914]], "relaxed_in": "r²SCAN+rVV10", "starting_structure": "a measured one from the Crystallography Open Database"}, "notes_on_the_results": {"notes": ["Band gap (r²SCAN0): 2.62 eV, indirect, from a point near k = (0.26, 1, 0) to Γ. The least direct gap is 2.98 eV, at Γ. Spin–orbit coupling, which is left out, may narrow this gap. In our tests on 266 insulators with bismuth, pooled over methods from PBE and r²SCAN to hybrids and G₀W₀, it took 0.45 eV off the gap in the median, and up to 1.7. r²SCAN+rVV10's own gap is 1.41 eV, and its least direct gap is 1.66 eV. Here k is in the reciprocal axes of the conventional cell."]}, "run_times": {"this_calculation": ["r²SCAN0 single point with band energies (18 atoms, 24 k-points, bands at 4 k-points): 75 s on 32 vCPUs (AMD EPYC)."]}}